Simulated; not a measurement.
{"material": "Fd-3m MgAl₂O₄(110) on Pm-3m FeCo(110)", "what": "A dielectric film's permittivity, and the inverse capacitance of its ideal interface, calculated in r²SCAN+rVV10", "check_against_measurements": "The interface capacitance from this method failed its check against measurements, so it is only an ideal, abrupt interface's and shouldn't be taken for a real device's. On six measured capacitors it did worse than guessing, being about 60 m²/F too low for two of amorphous Al₂O₃, for which sapphire stood in, and from 7 too low to 9 too high for the others. The permittivities were far better than guessing, but also missed the bars that were set beforehand: the static one through a few crystals with soft modes, and the electronic one narrowly.", "cell": {"method": "Both lattices are from r²SCAN+rVV10 in VASP, and the electrode is strained to fit the film. This is the pair's smallest fit, whose faces needn't be those that would grow. The learned potential PET-MAD, with D3's dispersion, relaxed 32 placings and chose the endings and how the two lie. The potential has no spin, so it held the electrode rigid, with stand-ins for any Fe or Co. r²SCAN+rVV10 in our DFT code then relaxed the stack to 0.01 eV/Å, within any symmetry that it nearly had, and with the electrode's last 3 Å held where that potential left it. In DFT the electrode started as a ferromagnet. It wasn't searched for unstable modes, and nothing tests whether the two would react.", "film": {"bulk_lattice_lengths_A": [8.062, 8.062, 8.062], "atoms": 112, "thickness_between_outer_atoms_A": 22.8, "plane_at_the_interface_before_relaxing": "2 O and 1 Al"}, "electrode": {"bulk_lattice_lengths_A": [2.828, 2.828, 2.828], "atoms": 40, "thickness_between_outer_atoms_A": 8.1, "plane_at_the_interface_before_relaxing": "4 Fe and 4 Co", "strain_in_the_plane": "+0.8% and +0.8%"}, "shortest_distance_across": "1.97 Å, from the electrode's Fe to the film's O"}, "definitions": "The permittivity is along the film's normal. For a film of thickness t, 1/C per area is t/(ε ε₀) plus this one interface's inverse capacitance, and a capacitor's other interface adds its own. t counts from where the film would begin if all its atoms had the density of its middle, and each Å by which that plane is moved into the film adds 11.29/ε m²/F. A negative value only means that the film acts thinner than t. The added oxide thickness is the same quantity in Å of SiO₂. The electrode's imperfect screening is included. A small part of that, the Fermi level's rise within its bands, was worked out from its levels outside the program. Here t counts from 1.65 Å above the electrode's highest atom. Our DFT code's own output counts t from the input's dielectric_boundary, midway between the two sides, and lacks that small part, so it prints another value.", "with_relaxed_ions": {"method": "r²SCAN+rVV10, on 5×3 k-points with 0.15 eV of Gaussian smearing. A charged sheet over the film draws in 3×10¹² electrons per cm², and the values come from a straight line through the potential's change in the film. The ions relax in its field, at 0 K, with the film free along its normal and in shear but clamped in its plane. Constant forces cancel those that the first relaxation left.", "program": "Our DFT code (PAW, 500 eV)", "known_error": "The permittivity was a median of 4% from measurements at room temperature, on 39 crystals, but four of the five measured above 30 came out 18 to 110% too high. The inverse capacitance failed its check, and in trials on about 40 stacks a thicker film, a tighter relaxation or an electrode's finer k-mesh moved it by up to 0.8 m²/F, but for one that then fell into another structure.", "warnings": ["Some of these results are doubtful; see the notes after them."], "moment_of_the_cell_bohr_magnetons": 95.5, "errors_from_the_lines_bend_and_any_leak_alone": {"permittivity": 0.08, "inverse_capacitance_m2_per_F": 0.2}, "static_permittivity": 7.92, "inverse_interface_capacitance_m2_per_F": -0.2, "added_oxide_thickness_A": -0.1, "notes_on_the_results": {"warnings": ["The gate stack's results may be inaccurate because the permittivity varies by 1.0% near the middle of the film. Use a thicker film of one material."]}}, "with_frozen_ions": {"method": "r²SCAN+rVV10, on 5×3 k-points with 0.15 eV of Gaussian smearing. A charged sheet over the film draws in 3×10¹² electrons per cm², and the values come from a straight line through the potential's change in the film. The ions are frozen.", "program": "Our DFT code (PAW, 500 eV)", "known_error": "The permittivity was 5% too high on average, against 36 measured crystals. This inverse capacitance wasn't compared with measurements. A k-mesh twice as fine moved it by up to 0.3 m²/F on ten electrodes. VASP repeated it within 0.5 on five of the six stacks that had a value in both codes.", "moment_of_the_cell_bohr_magnetons": 95.5, "errors_from_the_lines_bend_and_any_leak_alone": {"permittivity": 0.006, "inverse_capacitance_m2_per_F": 0.1}, "electronic_permittivity": 2.94, "inverse_interface_capacitance_m2_per_F": 0.3, "added_oxide_thickness_A": 0.1}, "bulk_crystal": {"method": "The dielectric response of the film's bulk crystal in r²SCAN+rVV10, along the film's normal, at 0 K and in a fixed cell", "program": "our DFT code", "known_error": "Against measurements, the electronic value was 5% too high on average (41 crystals). The static one was a median of 5% off (43), but up to 60% too high where a mode is soft, and over three times too high in rutile.", "pressure_at_this_lattice_GPa": 0.7, "static_permittivity": 7.88, "electronic_permittivity": 2.94}, "structure": {"about": "As relaxed above. The first 112 atoms are the film's.", "cell_in_the_plane_A": [[5.7, 0.0], [0.0, 8.062]], "symbols": "O Al O Mg Mg Al Al O O O O O O Al Al O O Mg Mg Al Al O O O O O O Al Al O O Mg Mg Al Al O O O O O O Al Al O O Mg Mg Al Al O O O O O O Al Al O O Mg Mg Al Al O O O O O O Al Al O O Mg Mg Al Al O O O O O O Al Al O O Mg Mg Al Al O O O O O O Al Al O O Mg Mg Al Al O O O O O Al O Fe Co Fe Co Fe Co Fe Co Fe Co Fe Co Fe Co Fe Co Fe Co Fe Co Fe Co Fe Co Fe Co Fe Co Fe Co Fe Co Fe Co Fe Co Fe Co Fe Co", "positions_A": "0.72 0.22 38.51; 0.04 6.74 38.16; -0.03 4.94 38.30; -0.02 1.67 37.33; 2.50 -0.20 37.27; 4.30 4.63 37.03; 1.19 4.62 36.89; 1.23 6.48 36.83; 1.41 2.88 37.01; 4.21 6.71 37.22; 4.13 2.85 37.10; 5.51 4.88 35.68; 2.79 4.65 35.97; 2.79 2.67 35.83; -0.11 6.77 35.53; -0.11 0.58 35.57; 2.73 0.80 35.60; 2.73 5.75 34.31; 5.57 3.67 34.18; 1.31 0.75 34.28; 4.15 0.73 34.29; 3.99 2.61 34.29; 4.29 6.89 34.23; 1.48 2.63 34.27; 1.16 6.88 34.17; 2.73 0.83 33.01; -0.13 0.64 33.00; 5.58 6.79 32.78; 2.73 2.74 32.86; 2.73 4.66 32.70; -0.12 4.87 32.66; -0.12 1.73 31.40; 2.72 -0.27 31.42; 4.15 4.76 31.41; 1.30 4.76 31.41; 1.15 6.67 31.38; 1.46 2.85 31.42; 4.30 6.67 31.39; 4.00 2.85 31.42; 5.57 4.86 30.12; 2.73 4.65 30.14; 2.73 2.74 29.99; 5.58 6.77 29.96; -0.12 0.62 29.82; 2.73 0.83 29.83; 2.73 5.76 28.56; 5.58 3.75 28.54; 1.30 0.73 28.55; 4.15 0.73 28.55; 4.00 2.63 28.56; 4.30 6.88 28.54; 1.46 2.63 28.56; 1.15 6.88 28.54; 2.73 0.84 27.28; 5.58 0.62 27.27; -0.12 6.78 27.11; 2.73 2.74 27.13; 2.73 4.65 26.97; 5.58 4.87 26.96; 5.58 1.73 25.69; 2.73 -0.28 25.70; 4.15 4.76 25.69; 1.30 4.76 25.69; 1.15 6.66 25.68; 1.45 2.85 25.70; 4.31 6.66 25.68; 4.00 2.85 25.70; -0.12 4.86 24.41; 2.73 4.65 24.42; 2.73 2.74 24.28; -0.12 6.77 24.25; 5.58 0.62 24.10; 2.73 0.83 24.12; 2.73 5.76 22.84; -0.12 3.76 22.82; 1.30 0.73 22.84; 4.15 0.73 22.84; 4.00 2.64 22.85; 4.31 6.88 22.82; 1.45 2.64 22.85; 1.15 6.88 22.82; 2.73 0.84 21.58; -0.13 0.62 21.55; -0.12 6.77 21.38; 2.72 2.76 21.44; 2.73 4.67 21.24; -0.12 4.86 21.23; 5.57 1.75 19.97; 2.73 7.70 20.07; 4.16 4.76 19.95; 1.29 4.77 19.96; 1.12 6.65 19.96; 1.45 2.86 20.03; 4.32 6.64 19.97; 4.00 2.87 20.02; 5.58 4.82 18.63; 2.72 4.64 18.68; 2.73 2.76 18.66; 5.55 6.70 18.43; 5.55 0.66 18.33; 2.75 0.86 18.58; 2.66 5.77 17.03; 5.66 3.76 16.93; 1.40 0.63 17.35; 4.05 0.63 17.31; 4.01 2.65 17.20; 4.20 6.91 17.21; 1.41 2.50 17.27; 1.19 6.95 17.21; 2.74 0.81 16.02; 2.68 2.74 15.94; 1.93 4.42 15.68; 5.70 0.97 6.00; 1.42 7.02 6.00; 5.70 7.02 7.98; 1.42 0.97 7.98; 5.69 0.97 9.98; 1.42 7.02 9.98; 5.69 7.02 11.98; 1.43 0.97 11.95; 5.71 1.00 13.89; 1.39 7.04 13.86; 5.70 5.00 6.00; 1.42 2.99 6.00; 5.70 2.99 7.98; 1.42 5.00 7.98; 5.70 5.01 9.98; 1.42 2.99 9.97; 5.69 2.99 11.93; 1.43 5.01 11.98; 5.67 4.98 13.98; 1.40 2.97 13.83; 2.85 0.97 6.00; 4.27 7.02 6.00; 2.85 7.02 7.98; 4.27 0.97 7.98; 2.85 0.97 9.97; 4.27 7.02 9.98; 2.85 7.02 11.99; 4.26 0.97 11.96; 2.84 0.94 14.05; 4.29 6.98 13.90; 2.85 5.00 6.00; 4.27 2.99 6.00; 2.85 2.99 7.98; 4.27 5.00 7.98; 2.84 5.01 9.98; 4.27 2.99 9.97; 2.85 2.98 11.96; 4.27 5.00 11.97; 2.90 4.99 14.04; 4.30 2.97 13.87"}, "run_times": ["structure search with the learned potential PET-MAD and D3 (152 atoms): 415 s on 16 vCPUs (AMD EPYC).", "r²SCAN+rVV10 relaxation of the stack in our DFT code (152 atoms): 2,501 s on 32 vCPUs (AMD EPYC).", "r²SCAN+rVV10 gating of the stack with frozen ions in our DFT code (152 atoms): 1,229 s on 32 vCPUs (AMD EPYC).", "r²SCAN+rVV10 gating of the stack with relaxed ions in our DFT code (152 atoms): 3,323 s on 60 vCPUs (Intel Xeon).", "r²SCAN+rVV10 dielectric response of the bulk crystal in our DFT code (14 atoms): 46 s on 16 vCPUs (AMD EPYC)."]}